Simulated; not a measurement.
{"formula": "SrTaF7", "space_group": "P2_1/m", "property": "point defect", "of": {"defect": "Sr on Ta's site"}, "method": {"name": "r²SCAN supercell at one k-point, searched from several starting structures in PBEsol, corrected for its size, and set against HSE06's band edges", "program": "VASP 6.6.1, with our DFT code for the band edges and the permittivity, and pydefect 0.10.1 for the correction", "known_error": "This sort of defect wasn't checked systematically, but donors' levels deeper than 0.1 eV were 0.4 eV from measured ones on average, and anion vacancies' 0.6 eV; formation energies were 0.5 eV off for Schottky and Frenkel pairs, nearly all in halides, and a like calculation of neutral oxygen vacancies was 0.8 eV off."}, "notes": ["Charges from +3 to −3 were calculated, in a supercell of 72 atoms whose images lie 9.9 Å apart. There, at one mean-value k-point, away from Γ, VASP relaxed 25 defect structures with PBEsol, and then, with r²SCAN, the best at each charge that the defect held. A relaxation stops, often at its first step in the second functional, once it is predicted to gain under 4 meV more in the first or 8 meV in the second, and that gain is counted. One that runs out of steps may have up to 50 meV left. The size correction (after Kumagai and Oba) uses a static permittivity of 7.7 to 8.6 by axis.", "The band edges are HSE06's, by our DFT code, 7.8 eV apart. Aligned by the mean electrostatic potential, HSE06's valence-band top lies 1.09 eV below r²SCAN's, and its conduction-band bottom 0.49 eV above r²SCAN's, whose gap is 6.26 eV with the supercell's settings. These values leave out spin–orbit coupling, which narrows the ground state's gap by 0.04 eV. Unless it is said below, a deep level stays put while those edges move, so its depth changes by that edge's shift.", "Each charge's spin was chosen in PBEsol, at a k-point that splits degenerate levels, so a higher one may be the true one. Only the nearest neighbours are listed, so longer bonds may be left out.", "The remaining notes are on the crystal's structure and ground state.", "The gap of a halide in r²SCAN is typically 25 to 35% too narrow, by our tests."], "caution": "Some of these results are doubtful; see the notes after them.", "values": {"stable_charges": null, "transition_levels": null, "formation_energy_with_fermi_level_at_valence_band_top_eV": null, "formation_energy_with_fermi_level_in_mid_gap_eV": null}, "structure": {"cell": {"a": 4.875, "b": 7.218, "c": 6.718, "beta": 94.29}, "sites": [["Sr", "2e", 0.031, 0.25, 0.3169], ["Ta", "2e", 0.4644, 0.25, 0.7817], ["F", "2e", 0.1671, 0.25, 0.9542], ["F", "2e", 0.5837, 0.25, 0.5053], ["F", "2e", 0.649, 0.25, 0.0514], ["F", "4f", 0.1923, 0.0758, 0.6412], ["F", "4f", 0.3239, 0.5264, 0.2155]], "relaxed_in": "r²SCAN", "starting_structure": "a calculated one from the Materials Project"}, "ground_state": {"method": "r²SCAN", "program": "our DFT code", "energy_above_hull_meV_per_atom": 0, "magnetic_order": "none"}, "notes_on_the_results": {"notes": ["The defect's levels aren't settled, since at a charge of −1 a run didn't finish or didn't settle, and at a charge of +3 the whole cell rearranged. Started from the same rearrangement, the perfect supercell gains nothing that matters in PBEsol, so the rearrangement is the defect's own, and reaches too far for this cell.", "The study goes on without counting those runs of the defect, so none of the numbers below is settled. As the Fermi level rises through the gap, the defect's charge goes from +2 to +1, then 0, then −1, then −2, then −3. (+2/+1) lies 1.09 eV above the valence-band top and 6.76 eV below the conduction-band bottom. (+1/0) lies 1.39 eV above the valence-band top and 6.45 eV below the conduction-band bottom. (0/−1) lies 1.86 eV above the valence-band top and 5.99 eV below the conduction-band bottom. (−1/−2) lies 3.11 eV above the valence-band top and 4.74 eV below the conduction-band bottom. (−2/−3) lies 3.76 eV above the valence-band top and 4.09 eV below the conduction-band bottom.", "At a charge of −3, it has 7 F at 2.27 to 2.56 Å, where Ta had 7 F at 1.91 to 2.01 Å, and 2 F atoms have moved 1.4 to 1.5 Å off their sites. At a charge of −2, with one unpaired electron and 92% of the atoms' spin on two F, it has 7 F at 2.26 to 2.58 Å, where Ta had 7 F at 1.91 to 2.01 Å, and lies 0.3 Å off the site, and 2 F atoms have moved 1.4 to 1.5 Å off their sites. At a charge of −1, with two unpaired electrons and 97% of the atoms' spin on four F, it has 7 F at 2.34 to 2.63 Å, where Ta had 7 F at 1.91 to 2.01 Å, and lies 0.6 Å off the site, and one F atom has moved 1.5 Å away from the defect's site. At a charge of 0, with one unpaired electron and 97% of the atoms' spin on two F, it has 7 F at 2.29 to 2.62 Å, where Ta had 7 F at 1.91 to 2.01 Å (of which 1 F is now 3.40 Å away), and lies 1.0 Å off the site, and one F atom has moved 2.0 Å off its site. At a charge of +1, with two unpaired electrons and 79% of the atoms' spin on three F, it has 8 F at 2.33 to 2.78 Å, where Ta had 7 F at 1.91 to 2.01 Å (of which 1 F is now 3.45 Å away), and lies 1.1 Å off the site, and one F atom has moved 2.0 Å off its site.", "Formation energy, not settled: 2.57 eV with the Fermi level in mid-gap (3.14 eV at the valence-band top and −9.20 eV at the conduction-band bottom), under the conditions of growth that favour the defect most, with chemical potentials, counted from the elements at 0 K, of −10.54 eV for Sr and −16.28 eV for Ta, in equilibrium with F₂ gas at 1000 K and 1 bar and solid SrF₂ from the Materials Project. Under the conditions that favour it least, it costs 11.00 eV more. Where the energy is below zero, the defect would form until it had moved the Fermi level.", "At a charge of −2 the defect can capture an electron from the conduction-band bottom, which frees 4.09 eV. Its luminescence isn't settled, since its levels aren't, so these numbers are only for information. The atoms then move, by 5.5 amu^½ Å in mass-weighted distance, and give 2.25 eV to phonons, so the emission peaks at 1.84 eV. Of that relaxation, 0.49 eV is the correction for the cell's size, mostly for the ions' polarisation beyond it. The motion and its forces are only those within the cell. By the forces that set off that motion, the phonons' mean energy is 50 meV, and so the Huang–Rhys factor is 45. That makes the band 0.79 eV wide at half its height in the cold, and 0.91 eV at 300 K. The two states' parabolas cross 0.38 eV up, which is the classical barrier to capture without light. Any error in HSE06's gap passes into these energies.", "At a charge of +3, +2, +1 and −1 at least one starting structure didn't settle, or rearranged the whole cell, and is left out.", "These further numbers aren't settled. Another state at a charge of +3 isn't counted, since the whole cell rearranged. If it is counted, then by r²SCAN's own states, at +3, +2, +1, 0, −1, −2 and −3, (+3/+2) lies 0.43 eV above the valence-band top."]}, "run_times": {"this_property": ["Our DFT code, r²SCAN single point (18 atoms, 40 k-points): 8 s on 4 vCPUs (AMD EPYC).", "Our DFT code, HSE06 single point with band energies (18 atoms, 24 k-points, bands at 2 k-points): 48 s on 16 vCPUs (AMD EPYC).", "Our DFT code, r²SCAN single point with band energies (18 atoms, 72 k-points, bands at 4 k-points): 11 s on 4 vCPUs (AMD EPYC).", "Our DFT code, r²SCAN DFPT Γ-point phonons, permittivity and Born charges with their ground state (18 atoms, 40 k-points, further k-points of its own for the field's response): 30 s on 16 vCPUs (AMD EPYC).", "pydefect, finite-size charge corrections, 29 runs: 2 to 3 s each on 4 vCPUs, summing to 67 s.", "Its runs, timed or not, include those on the perfect crystal, and any on an element, but not those behind its hull of competing phases."]}}